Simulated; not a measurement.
{"formula": "Ca3Hf3MoN8", "space_group": "R-3m", "property": "orbital make-up of the electronic states", "method": {"name": "r²SCAN, with Löwdin's projections of the states", "program": "our DFT code", "known_error": "In our tests on 61 crystals, our DFT code and VASP agreed within 0.05 eV on a centre and 1 point on a share nine times in ten, but another choice of orbitals often changes a share by 10 to 60% of itself, and typically moves a centre by 0.1 eV, or by 0.3 for an early metal's d and 0.7 for a metal's p."}, "notes": ["Our DFT code projects the states on free atoms' orbitals, made orthogonal by Löwdin's method, and our own script averages over energy, so counts and shares are approximate.", "A shell's centre is the mean energy of the middle 80% of its filled states, over all its element's atoms, and its marks are the means around their 10% and 90% points. Its count includes its share of the bonds, so a formally empty shell has one too.", "What a shell has below the lowest energy that is counted, as in the 2s bands of N, O and F, is left out, so its count can be short.", "Energies are from the valence-band top, and states are counted down to −12 eV. A shell may have gaps between its marks, so its centre is a mean and needn't be a level. Weight in a distant band can pull a mark far out, and the centre too.", "The shares of the highest filled and the lowest empty state are means over any states that are degenerate with them. Those within 0.3 eV can differ, since a flatter band nearby can outweigh that state.", "The rest of the states lies in shells that aren't named, such as most elements' outer s, or in no orbital, as between the atoms. Most metals' empty p shells aren't projected on, so their neighbours' counts and shares take in part of that weight.", "The empty d shell of Ca is projected on for the shares, and not for the counts.", "The d shell of Ca is wide enough to take in part of the neighbours' states, so its weight in the filled states can be too high.", "These states are calculated without spin–orbit coupling, which would split Hf 5d."], "structure": {"cell": {"a": 6.405, "c": 16.821}, "sites": [["Ca", "9d", 0.5, 0, 0.5], ["Hf", "9e", 0.5, 0, 0], ["Mo", "3a", 0, 0, 0], ["N", "6c", 0, 0, 0.2626], ["N", "18h", 0.1563, 0.8437, 0.0664]], "relaxed_in": "r²SCAN", "starting_structure": "a calculated one from the Alexandria database"}, "values": {"filled_shells": {"Hf 5d": {"electrons_per_atom": 2.0, "centre_eV": -3.19, "lower_mark_eV": -4.7, "upper_mark_eV": -1.6}, "Mo 4d": {"electrons_per_atom": 3.7, "centre_eV": -4.18, "lower_mark_eV": -5.1, "upper_mark_eV": -2.6}, "N 2p": {"electrons_per_atom": 4.3, "centre_eV": -2.5, "lower_mark_eV": -4.4, "upper_mark_eV": -0.8}}, "shares_within_0.3_eV_of_the_valence_band_top_percent": {"N 2p": 92, "Hf 5d": 2, "Ca 3d": 2, "Mo 4d": 1, "the rest": 3}, "shares_within_0.3_eV_of_the_conduction_band_bottom_percent": {"Mo 4d": 35, "Hf 5d": 23, "N 2p": 23, "Ca 3d": 17, "the rest": 2}, "shares_of_the_highest_filled_state_percent": {"N 2p": 97, "the rest": 3}, "shares_of_the_lowest_empty_state_percent": {"Mo 4d": 34, "Hf 5d": 27, "Ca 3d": 21, "N 2p": 16, "the rest": 1}}, "ground_state": {"method": "r²SCAN", "program": "our DFT code", "energy_above_hull_meV_per_atom": 85, "magnetic_order": "none"}, "notes_on_the_results": {"notes": ["The remaining notes are on the crystal's structure and ground state.", "At its size, the gap in r²SCAN is typically 20 to 40% too narrow, by our tests, and can be under half the real one."]}, "run_times": {"this_property": ["Our DFT code, r²SCAN single point with density of states, 2 runs (15 atoms, 6×6×6 k-mesh, 11×11×11 k-mesh for the density of states): 21 to 30 s each on 16 vCPUs (AMD EPYC).", "Of these, the runs added for the analysis of the shells (methods run: r²SCAN) used 5.6 vCPU-minutes.", "Of these, the runs added for the analysis of the band edges (methods run: r²SCAN) used 8.0 vCPU-minutes.", "A calculation may also rest on runs that weren't added for it."]}}